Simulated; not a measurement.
{"formula": "ZrNbN", "space_group": "P4/nmm", "property": "relaxed structure and formation energy", "method": {"name": "r²SCAN", "program": "dft", "known_error": "On compounds other than oxides and halides in our tests, it missed measured formation enthalpies by 0.06 eV per atom and volumes by 1.6% on average. Its competing phases and elements may have used any of our builds. Put on one zero, their energies agreed within 0.13 meV per atom in nine of ten, but about one magnetic run in fifty ended in another state."}, "notes": ["A learned potential took the relaxation's first steps, and DFT finished it. No distortion of lower symmetry was looked for, except any that an order of spins or orbitals brings, so the crystal may be unstable against one.", "The hull is built from a list of measured and predicted phases of these elements, in the same method. Most of those were relaxed by a learned potential and then loosely by DFT, which in a few left the potential's cell as it was.", "In our tests the cohesive energies of 22 transition metals missed by 0.4 eV per atom on average, and a compound carries its elements' errors in proportion.", "The states at the Fermi level are averaged over about 0.1 eV.", "The formation energy is relative to ω-Zr (lower in r²SCAN than its usual form), bcc Nb and N₂ molecules.", "Our list of phases has no other structure of this formula, so none was compared."], "structure": {"origin_choice": 2, "cell": {"a": 3.325, "c": 7.849}, "sites": [["Zr", "2c", 0.25, 0.25, 0.1444], ["Nb", "2c", 0.25, 0.25, 0.5866], ["N", "2c", 0.25, 0.25, 0.8619]], "relaxed_in": "r²SCAN", "before_relaxation": {"source": "a calculated one, made by putting other elements into a structure from the Materials Project or the Crystallography Open Database and relaxing it with the learned potential PET-OMat", "space_group": "P4/nmm", "origin_choice": 2, "cell": {"a": 3.329, "c": 7.907}, "sites": [["Zr", "2c", 0.25, 0.25, 0.1419], ["Nb", "2c", 0.25, 0.25, 0.5873], ["N", "2c", 0.25, 0.25, 0.8619]]}}, "values": {"formation_energy_eV_per_atom": -1.26, "energy_above_hull_meV_per_atom": 42, "cohesive_energy_eV_per_atom": 6.9, "band_gap_eV": 0.0, "states_at_fermi_level_per_eV_per_atom": 0.46, "unenhanced_sommerfeld_coefficient_mJ_per_K2_per_mol_of_atoms": 1.08, "density_g_per_cm3": 7.58, "volume_Å3_per_atom": 14.46, "magnetic_order": "none", "dimensions_of_bonding": 3, "is_polar": false, "nearest_neighbours_Å": {"Nb–N": 2.16, "Zr–N": 2.22}, "neighbours": {"Zr": "5 N (1 at 2.22 and 4 at 2.35 Å), 5 Nb (4 at 3.16 and 1 at 3.47 Å) and 8 Zr (4 at 3.27 and 4 at 3.32 Å)", "Nb": "1 N at 2.16 Å, 8 Nb (4 at 2.72 and 4 at 3.32 Å) and 5 Zr (4 at 3.16 and 1 at 3.47 Å)", "N": "1 Nb at 2.16 Å and 5 Zr (1 at 2.22 and 4 at 2.35 Å) [NNbZr₅ octahedron]"}, "lowest_mixture_of_other_formulas": [{"formula": "ZrN", "space_group": "P6_3/mmc", "share_of_atoms": 0.667, "formation_energy_eV_per_atom": -1.953, "structure_is_from": "our own calculations"}, {"formula": "Nb", "share_of_atoms": 0.333}], "energy_above_that_mixture_meV_per_atom": 42}, "notes_on_the_results": {"notes": ["Through its 5 N, Zr shares edges with 8 Zr, and corners with 4 Zr (Zr–N–Zr 178°). That count leaves out Nb.", "The ZrN in the mixture lies 16 meV per atom below a measured form, which is in space group Fm-3m (COD 1538058).", "No lower state came from starting with parallel or opposed spins. The first, coarse run had moments, which died in the relaxation."]}, "run_times": {"relaxation_and_ground_state": ["r²SCAN single point, 12 runs: from 3 s (6 atoms, 100 k-points, spin-polarised) to 19 s (12 atoms, 192 k-points, spin-polarised, light settings) on 4 vCPUs, summing to 2.1 min.", "r²SCAN relaxation, 3 runs (6 atoms): from 12 s (432 k-points, spin-polarised, 6 steps) to 15 s (968 k-points, 5 steps) on 4 vCPUs, summing to 42 s.", "r²SCAN single point with band energies (6 atoms, 486 k-points, bands at 228 k-points): 7 s on 4 vCPUs (AMD EPYC 9R45).", "Together these used 12 vCPU-minutes."]}}